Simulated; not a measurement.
{"film": "Mo", "face": "Mo(110)", "precursor": "Mo(CH2CHCH2)Cp(CO)2", "co_reactants": ["O3"], "abbreviations": {"CpH": "cyclopentadiene, C5H6", "Cp": "cyclopentadienyl, C5H5"}, "about": "A calculated cycle of thermal atomic layer deposition (ALD), in growth on one face of the film itself, so it says nothing of nucleation on another material. Its values are calculated, and use a measurement only where they say so. The precursor and the process may never have been tried, and volatility wasn't calculated. * marks an adsorbed species, (g) a gas and (s) a solid. Formulas show which atoms are joined, and no multiple bonds.", "caveat": "In rev-vdW-DF2's tests of this slab with Cl, CO and an adatom, a finer k-mesh than the energies' moved an energy of adsorption by up to 0.03 eV (1.5%), a wider cell (where the site was the same) by 0.02 eV (0.8%), and more held layers by 0.02 eV (0.9%), where the percentages are of those energies' mean size. ", "series": ["Thermal ALD on Mo(110) with O3, in which the metal's precursor changes", "Thermal ALD on Mo(110) from Mo(CH2CHCH2)Cp(CO)2, in which the co-reactant changes", "Thermal ALD from Mo(CH2CHCH2)Cp(CO)2 and O3, in which the film or its face changes"], "conditions": "Mo(CH2CHCH2)Cp(CO)2 at 10 Pa for 2 s, then O3 at 100 Pa for 10 s, each followed by 5 s in vacuum.", "method": {"slab": "The slab was cut from the crystal at rev-vdW-DF2's lattice (a = 3.149 Å), and is 6.7 Å thick, with its lowest 50% of atoms held.", "dft": "Plane-wave PAW DFT in our DFT code. Each adsorbed fragment and each step was calculated alone on a slab about 11 to 14 Å wide. Learned potentials proposed poses and paths, and rev-vdW-DF2 gave the structures and the adsorbates' harmonic vibrations. r²SCAN+rVV10, optB88-vdW and RPBE are single points on those. optB88-vdW is close kin to rev-vdW-DF2, so their agreement shows little. RPBE has no dispersion, and can leave a molecule unbound on those structures, which acts as a false barrier to its landing, so its kinetics means little for bulky precursors.", "network": "The steps were listed by rule: the loss of each ligand, the scissions of small fragments, chosen transfers of H and of ligands, and the ways to volatile products. A step outside that list may be faster. A metal complex or silane that any of our cycles doses is taken only in the pose in which it lands, even where a step makes it on the face. Some have a form that is lower by 0.2 to about 2 eV, so such a step can be far too slow. A larger ligand breaks down only by the one or two routes that a rough search with the learned potential PET-MAD found easiest, and takes H in one order. That choice matters: for one Ru precursor, adding other cycles' carbon fragments cut the growth 7 to 600 times, and the precursor's own deposition thousands of times.", "rates": "Harmonic transition-state theory, on the adsorbates' own modes less a saddle's lowest, with those under 50 cm⁻¹ raised to that, and ideal gases with their full entropy. There's no tunnelling, and equivalent paths count once. Diffusion and a molecule's landing in its adsorbed state are assumed to have no barrier. An atom joins or leaves a solid, with no barrier, as a bare adatom. On a flat face a lone one usually lies well above the solid, so the last ligand may leave more easily at a real step or island. A metal atom can also do so with one of the face's O, as at a kink, and in a further run with one halogen. Either can give etching, which may or may not be real. Where DFT's layers of a compound film's own elements, or of Al or Zn, gather into islands, atoms also pass straight between those and the solids, which can speed etching as well as growth, though a step's values are a lone adatom's. Other atoms first have to leave theirs.", "simulation": "Our own mean-field rate equations, with 15 sites a nm² and nothing fitted to measurements, ran from the clean face for up to 100 cycles. Residues can go on building up for thousands, so even a growth that isn't marked as still changing may later fall, or stop. By-products never return, one with a metal, Si or B but no C or H leaves no faster than its vapour pressure in that functional allows (where it isn't also a reactant, and the calculated solids and 100 Pa of O2 can make it up; RPBE's is often many powers of ten above the others', and can give false etching), and the face keeps its structure. In a cycle, residues stay on top and block the face, and a solid that their chemical potentials favour is only noted. The precursor was also run by itself, on the steps that all its cycles on this face share, and once more with its metal's carbides, nitrides, oxides and phosphides free to grow and one atomic layer of the film within reach. Any carbon of its own can also become graphite, with no barrier, in a third such run, and in no other. In those three its own O, and its N except on a nitride, are crowded as its other fragments are. No other solid has a surface of its own, so the model can miss the growth of an oxide that ends a real window. The cycles ended sooner only where they repeated exactly, or were very slow to integrate. Any others are marked as still changing if their deposit varied by over 5% plus 0.005 atoms a nm² in the last 30, unless they swing. A swing's mean can depend on the time steps. Bare foreign adatoms that are under 1e-20 a site name no solid, unless the face also holds islands of them, or bare carbon chains.", "crowding": "A fragment's binding weakens as in DFT's layers of it, or of one with the same two or more atoms other than H, and steeply beyond the densest, which a small cell can make too sharp for a large ligand. Any other, and NH3, is raised by the layer's spreading pressure times its van der Waals footprint, and if it's volatile by at most its binding. Any attraction in DFT's layers is left out, unless single atoms gather into islands. A gas with a calculated vapour pressure counts as volatile above 1e-4 Pa, a sharp switch that can itself start or stop the growth. Only this cycle's own layers lend their curves, so another cycle on this face may crowd the same fragment differently. A molecule that may lie on top of the layer takes almost no room, so one that evaporates slowly can pile up past a layer. A metal complex's saddle is raised as its reactants are, and any other by the mean of its two sides. There are no hydrogen bonds between unlike species, so NH3 and H2O are hindered too much. In 5678 of our rev-vdW-DF2 calculations of a fragment or a saddle in a layer of another, made after this rule was chosen, the mean rise was 0.52 eV, and 0.80 eV by this rule, whose mean error was 0.50 eV (77% of the rises' mean size). 40% of those layers were of O, CO, Cl or F, and 75% on pure metals. A full layer can jam, since a step's products need their whole size in it, which can give a false lack of growth. Growth can be very sensitive to those sizes: making one residue 7% smaller cut one cycle's a hundredfold, and giving fragments that differ only in H their own sizes, in place of one, moved some onsets by over 200 K, in several functionals alike. The model also assumes that H crowds only H, that bare metal atoms crowd only each other, that a co-reactant's own O, N, halogen, Si, B, Al or Zn species crowd only each other (but for O beside a halide or oxide precursor), and that all the rest crowd each other. In DFT's layers those groups do crowd each other. The assumption stands in for a real layer's defects and for reactions on top of it, so the groups' amounts can add up to more than a real face holds. One further run has a single group. Where a layer was calculated in two cells, and its lone fragment binds more strongly in the wider one than in the narrower, that gain is left out, as is any smaller repulsion."}, "checks_against_measurements": ["This model missed our pass mark against published processes (70% of each outcome right, and temperatures within 50 K, better than guessing their median and 75% in order). So did an earlier version, whose cases guided its changes. It ran at its own doses, on flat faces, and is fitted to no case, but wasn't built blind to any. Growth counted, self-limited or not, at any temperature that the paper tried, unless one foreign solid stayed favoured. The figures are rev-vdW-DF2's. Its new cases are too few for a pass. Of 6 processes that grew the metal, it grew it in 3, but all of those are just old cases with one more dose. In 6 that grew an oxide or a nitride, it grew no metal, but nothing else either. For 7 precursors, its temperatures of decomposition were a mean 219 K from the published ones (42% of the absolute temperature; +162 K with its sign), or 120 K (23%; +40 K) if their carbon can become graphite, against 85 K for guessing their median. Many of the published ones are only upper bounds, and one is disputed. On the old cases, which are no test of the changes, it grew the metal in 19 of the 24 that did (RPBE in 4, and rev-vdW-DF2 in 2 if every adsorbate crowds every other), and wrongly in 3 of the 11 that didn't. It was off by 78 K (16%; +58 K) in 18 lowest reported temperatures of growth, against 47 K for guessing, and by 267 K (50%; +255 K) in 8 of decomposition, or 126 K (24%; +37 K) with graphite, against 86 K. Temperatures outside 50 to 650 °C count as those ends, and without graphite 9 of the 15 precursors didn't decompose below 650 °C. Most of the processes that grew the metal burn the ligands of Ru, Rh or Ir, and none confirms the model's growth from a chloride, or of a silicide or an aluminide.", "The model also missed our pass mark on published processes for Co, Cu, Ni, Pt, W and four nitrides, with no silicide or aluminide among them. They were listed beforehand, but the model was then changed after runs on closely related cycles, and a few weren't calculated. In rev-vdW-DF2 it grew the metal in 13 of 15 that did (7 if every adsorbate crowds every other, and 4 in RPBE), though two of those were only a Cu precursor's own decomposition. The count stayed at 13 until more of nitrogen's steps were added, which made it 14, but that came after these results had been seen, so the gain is no test. It grew the metal in just 2 of 12 more that had been set aside as poorer tests. It grew a conducting nitride in 2 of 10 that did, and only from 450 °C. Of 28 that gave an oxide, another nitride or nothing, it wrongly grew the conductor in 11 (4 with that crowding), and nothing in 14. With O₂ or O₃ as the only co-reactant, all 12 processes of Co, Cu, Ni and W really gave oxides, but it gave the metal in 7. It was off by a mean 122 K (23% of the absolute temperature; +89 K with its sign) in 11 lowest reported temperatures of growth, most of all on the nitrides, against 79 K for guessing their median. In 11 temperatures of decomposition, many only bounds and none on Cu or Ni, it was off by 264 K (51%; +264 K), or 135 K (26%; +84 K) with graphite, against 66 K. Those figures count as 650 °C the 2 that didn't grow below that, and the 7 that didn't decompose (1 with graphite).", "Against the tabulated enthalpies of 26 whole reactions of 12 precursors (halides, carbonyls and RuO₄), for each molecule of precursor, the mean absolute error was 1.57 eV (47% of the mean size) in rev-vdW-DF2, 1.59 (47%) in r²SCAN+rVV10, 1.94 (57%) in optB88-vdW and 1.76 (52%) in RPBE. Every one was too far uphill in every method, so the methods' spread doesn't show this error. VASP repeated three of them in all but RPBE, and was a further 0.05 to 0.36 eV uphill (2% to 13% of the error). In rev-vdW-DF2, 93 differences between them of over 0.3 eV (5.1 on average) were 15% off, and 95% had the right sign. So rev-vdW-DF2 missed our pass mark (0.5 eV and 15%). For 3 that burn two precursors' ligands, the mean absolute error was 5.53 eV (8.9% of the mean size) in rev-vdW-DF2, 4.46 (7.1%) in r²SCAN+rVV10, 5.67 (9.1%) in optB88-vdW and 4.88 (7.8%) in RPBE. So rev-vdW-DF2 missed our pass mark (the same).", "Against 15 barriers of small molecules on Ru, Rh, Ir and NiAl, derived from measurements (three are those of functionals that match molecular beams, one of them RPBE), the mean absolute error was 0.41 eV (46% of the mean size) in rev-vdW-DF2, 0.50 (55%) in r²SCAN+rVV10, 0.35 (39%) in optB88-vdW and 0.16 (18%) in RPBE. On average rev-vdW-DF2 put the 7 from the gas 0.56 eV (77%) too low, the 5 splittings on the surface 0.29 eV (31%) too low and the 3 recombinations 0.28 eV (22%) too high. In rev-vdW-DF2, 29 differences between them of over 0.2 eV (0.87 on average) were 58% off, and 86% had the right sign. So rev-vdW-DF2 missed our pass mark (0.2 eV and 25%, with differences under 50% off and 85% right in sign). RPBE met it. Trends between faces are barely tested. No measured case had a halogen, a precursor or a large ligand, or was on Mo or a silicide.", "Against 9 binding energies of H, O and small molecules on Ru, Rh and Ir, derived from measurements, the mean absolute error was 0.33 eV (29% of the mean size) in rev-vdW-DF2, 0.49 (43%) in r²SCAN+rVV10, 0.33 (29%) in optB88-vdW and 0.29 (25%) in RPBE. In rev-vdW-DF2, all of them were too strong. RPBE's error is mostly that of NH₃ and two alkanes, which it binds too weakly or not at all. In rev-vdW-DF2, 7 differences between them of over 0.2 eV (0.61 on average) were 25% off, and 100% had the right sign. So rev-vdW-DF2 missed our pass mark (0.2 eV and 25%, with differences under 50% off and 85% right in sign). Trends between faces are barely tested. No measured case had a halogen, a precursor or a large ligand, or was on Mo or a compound."], "this_network": {"fragments": 96, "steps": {"with a saddle": 170, "with no saddle on their lowest proposed path": 2, "with an estimated top": 8, "dropped, since a fragment of theirs falls apart by itself": 1}, "layers": 13}, "how_steps_are_given": "Each functional's list is the reaction energy and the barrier (electronic, in eV), and log10 of the rate constant per second at 200, 300 and 400 °C. All are for the bare face, and count from reactants that lie apart, so crowding changes them. A rate is the constant times each reactant's coverage, and a landing's is for one site at its dose's pressure. The bonds and the prefactor are rev-vdW-DF2's, and the prefactor goes with the electronic barrier at 300 °C. The lists of fastest steps rank only scissions, chosen transfers and desorption, and not additions or most other reverse steps, which may be faster.", "cycle": {"simulation": "rev-vdW-DF2's at 400 °C", "outcome": "self-limited growth", "its last cycle's balance for each Mo atom, to two figures, without traces but with side reactions, which an endless supply of gas can make huge": "Mo(CH2CHCH2)Cp(CO)2(g) + 1.1e+07 O3(g) → Mo(s) + 9.4 CO2(g) + 0.55 CO(g) + 5 H2(g) + 1.6e+07 O2(g)", "route": "One closed route along that cycle's net flows, for one unit of Mo. Others run beside it, so its net reaction needn't be the balance.", "net": {"reaction": "Mo(CH2CHCH2)Cp(CO)2(g) + 6 O3(g) → Mo(s) + 10 CO2(g) + 5 H2(g)", "electronic energy, and free energy at 200, 300 and 400 °C with each gas at 1 bar, in eV": {"rev-vdW-DF2": [-44.19, -49.46, -50.44, -51.42], "r²SCAN+rVV10": [-46.4, -51.67, -52.65, -53.62], "optB88-vdW": [-44.61, -49.88, -50.86, -51.84], "RPBE": [-44.9, -50.17, -51.15, -52.13]}, "agreement": "The functionals agree on the sign at 300 °C, where they differ by up to 2.21 eV, or 4% of its mean size.", "by_other_methods": {"about": "Enthalpy at 298 K, partly from measurement. The gases and the solid's free atoms are in each method, in Gaussians, with rev-vdW-DF2's vibrations. The atoms condense by their elements' measured enthalpies of sublimation (CRC Handbook, 2000), and a compound forms from its elements in rev-vdW-DF2. It has no spin–orbit coupling, whose lowering of a heavy atom would put deposition further downhill. No rate or simulation uses it. Against the tabulated enthalpies of 12 reductions of gaseous halides and oxides by H₂, the mean absolute error was 0.46 eV (20% of the mean size) in ωB97M-V, 0.55 (23%) in ωB97M(2) and 0.35 (15%) in CCSD(T). So ωB97M-V missed our pass mark (0.5 eV and 15%). On the 26 reactions by which the slabs' methods were checked, the mean absolute error was 0.72 eV (21% of the mean size) in ωB97M-V, 0.85 (25%) in ωB97M(2) and 0.32 (9.4%) in CCSD(T). On the 3 that burn ligands, the mean absolute error was 1.68 eV (2.7% of the mean size) in ωB97M-V, 1.68 (2.7%) in ωB97M(2) and 0.32 (2.1%) in CCSD(T) (on the 1 that gave a value). No scored case had Rh or Ir.", "enthalpy_at_25_°C_eV": {"CCSD(T)": -48.37, "ωB97M-V": -50.12, "ωB97M(2)": -49.48}}}, "doses": [{"dose": "Mo(CH2CHCH2)Cp(CO)2", "sum": "Mo(CH2CHCH2)Cp(CO)2(g) + MoO(Cp)* → Mo(s) + MoCp(CO)2* + 5 H2(g) + 4 C2* + O*", "steps": [{"step": "Mo(CH2CHCH2)Cp(CO)2(g) → Mo(CH2CHCH2)Cp(CO)2*", "rev-vdW-DF2": [-5.17, 0.0, 3.7, 3.7, 3.6], "r²SCAN+rVV10": [-5.74, 0.0, 3.7, 3.7, 3.6], "optB88-vdW": [-4.85, 0.0, 3.7, 3.7, 3.6], "RPBE": [-2.33, 0.0, 3.7, 3.7, 3.6]}, {"step": "Mo(CH2CHCH2)Cp(CO)2* → MoCp(CO)2* + CH2CHCH2*", "note": "Its top isn't a converged saddle, but is held where a learned potential's was.", "rev-vdW-DF2": [-1.34, 0.14, 11.3, 11.6, 11.8], "r²SCAN+rVV10": [-1.46, 0.15, 11.2, 11.5, 11.7], "optB88-vdW": [-1.33, 0.1, 11.7, 11.9, 12.1], "RPBE": [-1.49, 0.12, 11.5, 11.7, 11.9], "log10_prefactor": 12.8}, {"step": "MoO(Cp)* → Mo(Cp)* + O*", "rev-vdW-DF2": [-0.11, 0.54, 7.0, 7.9, 8.6], "r²SCAN+rVV10": [-0.08, 0.56, 6.8, 7.8, 8.5], "optB88-vdW": [-0.06, 0.6, 6.4, 7.4, 8.2], "RPBE": [-0.06, 0.68, 5.5, 6.7, 7.6], "bonds_at_the_saddle": "Mo–O 2.70 Å", "log10_prefactor": 12.7}, {"step": "Mo(Cp)* → Mo* + (Cp)*", "rev-vdW-DF2": [-0.03, 0.15, 11.0, 11.3, 11.5], "r²SCAN+rVV10": [-0.05, 0.18, 10.7, 11.1, 11.3], "optB88-vdW": [-0.07, 0.11, 11.4, 11.7, 11.9], "RPBE": [-0.12, 0.11, 11.4, 11.6, 11.8], "bonds_at_the_saddle": "Mo–C 3.27 Å", "log10_prefactor": 12.6}, {"step": "(Cp)* → CHCHCHCHCH*", "rev-vdW-DF2": [-0.53, 0.63, 6.7, 7.8, 8.6], "r²SCAN+rVV10": [-0.61, 0.65, 6.6, 7.7, 8.5], "optB88-vdW": [-0.52, 0.66, 6.4, 7.6, 8.4], "RPBE": [-0.46, 0.69, 6.2, 7.4, 8.2], "bonds_at_the_saddle": "C–C 2.00 Å", "log10_prefactor": 13.4}, {"step": "CHCHCHCHCH* → CHCHCCHCH* + H*", "rev-vdW-DF2": [-0.44, 0.43, 10.5, 11.0, 11.4], "r²SCAN+rVV10": [-0.53, 0.4, 10.7, 11.2, 11.6], "optB88-vdW": [-0.42, 0.48, 9.9, 10.5, 11.0], "RPBE": [-0.38, 0.49, 9.8, 10.5, 10.9], "bonds_at_the_saddle": "C–H 1.54 Å", "log10_prefactor": 14.8}, {"step": "CHCHCCHCH* → CHCHCCH* + CH*", "rev-vdW-DF2": [-0.7, 0.56, 7.8, 8.7, 9.4], "r²SCAN+rVV10": [-0.83, 0.51, 8.3, 9.2, 9.8], "optB88-vdW": [-0.64, 0.67, 6.5, 7.7, 8.6], "RPBE": [-0.72, 0.61, 7.2, 8.2, 9.0], "bonds_at_the_saddle": "C–C 1.90 Å", "log10_prefactor": 13.6}, {"step": "CHCHCCH* → C2H2* + CHC*", "rev-vdW-DF2": [-0.95, 0.41, 8.9, 9.6, 10.1], "r²SCAN+rVV10": [-1.09, 0.4, 9.0, 9.7, 10.2], "optB88-vdW": [-0.95, 0.46, 8.4, 9.2, 9.8], "RPBE": [-0.97, 0.46, 8.4, 9.2, 9.8], "bonds_at_the_saddle": "C–C 1.85 Å", "log10_prefactor": 13.2}, {"step": "CH2CHCH2* → CH2CHCH* + H*", "rev-vdW-DF2": [-0.37, 0.53, 9.2, 10.0, 10.6], "r²SCAN+rVV10": [-0.41, 0.58, 8.7, 9.6, 10.3], "optB88-vdW": [-0.37, 0.54, 9.1, 9.9, 10.5], "RPBE": [-0.35, 0.57, 8.9, 9.7, 10.4], "bonds_at_the_saddle": "C–H 1.76 Å", "log10_prefactor": 14.7}, {"step": "CH2CHCH* → CHCHCH* + H*", "rev-vdW-DF2": [-0.43, 0.39, 10.3, 10.8, 11.2], "r²SCAN+rVV10": [-0.51, 0.4, 10.2, 10.7, 11.1], "optB88-vdW": [-0.37, 0.41, 10.0, 10.6, 11.0], "RPBE": [-0.35, 0.4, 10.1, 10.7, 11.1], "bonds_at_the_saddle": "C–H 1.53 Å", "log10_prefactor": 14.2}, {"step": "CHCHCH* → C2H2* + CH*", "rev-vdW-DF2": [-1.16, 0.17, 11.2, 11.5, 11.7], "r²SCAN+rVV10": [-1.32, 0.15, 11.5, 11.8, 11.9], "optB88-vdW": [-1.18, 0.18, 11.1, 11.5, 11.7], "RPBE": [-1.22, 0.16, 11.4, 11.6, 11.9], "bonds_at_the_saddle": "C–C 1.84 Å", "log10_prefactor": 13.1}, {"step": "C2H2* → CHC* + H*", "times": "2", "rev-vdW-DF2": [-0.03, 1.07, 3.5, 5.3, 6.5], "r²SCAN+rVV10": [-0.08, 1.12, 3.0, 4.8, 6.1], "optB88-vdW": [-0.01, 1.1, 3.2, 5.0, 6.3], "RPBE": [0.01, 1.12, 3.0, 4.9, 6.2], "bonds_at_the_saddle": "C–H 1.69 Å", "log10_prefactor": 14.7}, {"step": "CHC* → C2* + H*", "times": "3", "rev-vdW-DF2": [-0.15, 1.0, 3.8, 5.5, 6.6], "r²SCAN+rVV10": [-0.21, 1.02, 3.6, 5.3, 6.5], "optB88-vdW": [-0.14, 1.05, 3.3, 5.1, 6.3], "RPBE": [-0.1, 1.05, 3.3, 5.0, 6.3], "bonds_at_the_saddle": "C–H 1.39 Å", "log10_prefactor": 14.3}, {"step": "CH* → C* + H*", "times": "2", "rev-vdW-DF2": [-0.01, 1.11, 2.3, 4.2, 5.5], "r²SCAN+rVV10": [-0.03, 1.18, 1.5, 3.5, 4.9], "optB88-vdW": [0.04, 1.17, 1.6, 3.6, 5.0], "RPBE": [0.16, 1.24, 0.9, 3.0, 4.5], "bonds_at_the_saddle": "C–H 1.53 Å", "log10_prefactor": 13.9}, {"step": "2 C* → C2*", "rev-vdW-DF2": [-0.13, 1.65, -4.3, -1.3, 0.9], "r²SCAN+rVV10": [-0.1, 1.72, -5.0, -1.9, 0.4], "optB88-vdW": [-0.21, 1.57, -3.5, -0.6, 1.4], "RPBE": [-0.35, 1.39, -1.5, 1.1, 2.8], "bonds_at_the_saddle": "C–C 2.06 Å", "log10_prefactor": 13.2}, {"step": "2 H* → H2*, with no saddle by assumption", "times": "5", "note": "Many starts of H2* fell apart as they relaxed on the learned potential PET-MAD, so the simulation lets it split and rejoin with no saddle, beside any path that has one. DFT didn't test that.", "reaction_energy_eV": {"rev-vdW-DF2": 1.01, "r²SCAN+rVV10": 1.13, "optB88-vdW": 0.99, "RPBE": 0.95}}, {"step": "H2* → H2(g)", "times": "5", "rev-vdW-DF2": [0.4, 0.4, 10.5, 11.1, 11.6], "r²SCAN+rVV10": [0.49, 0.49, 9.5, 10.3, 10.9], "optB88-vdW": [0.35, 0.35, 11.0, 11.6, 11.9], "RPBE": [0.21, 0.21, 12.6, 12.8, 13.0], "log10_prefactor": 14.7}, {"step": "Mo* → Mo(s)", "reaction_energy_eV": {"rev-vdW-DF2": -1.12, "r²SCAN+rVV10": -1.18, "optB88-vdW": -1.03, "RPBE": -0.99}}]}, {"dose": "O3", "sum": "MoCp(CO)2* + 6 O3(g) + 4 C2* + O* → MoO(Cp)* + 10 CO2(g)", "steps": [{"step": "MoCp(CO)2* → MoCp(CO)* + CO*", "rev-vdW-DF2": [0.77, 0.92, 3.3, 5.1, 6.3], "r²SCAN+rVV10": [0.76, 0.96, 2.9, 4.7, 5.9], "optB88-vdW": [0.88, 0.9, 3.5, 5.2, 6.4], "RPBE": [1.12, 1.12, 2.6, 4.5, 5.9], "bonds_at_the_saddle": "Mo–C 2.69 Å", "log10_prefactor": 13.1}, {"step": "MoCp(CO)* → Mo(Cp)* + CO*", "rev-vdW-DF2": [0.57, 1.07, 1.7, 3.9, 5.5], "r²SCAN+rVV10": [0.62, 1.15, 0.8, 3.2, 4.9], "optB88-vdW": [0.5, 0.87, 3.8, 5.7, 7.0], "RPBE": [0.38, 0.38, 9.1, 10.1, 10.7], "bonds_at_the_saddle": "Mo–C 3.48 Å", "log10_prefactor": 13.3}, {"step": "O3(g) → 3 O*", "times": "6", "note": "No minimum was found for O3*, whose pieces stand for it.", "rev-vdW-DF2": [-14.06, 0.0, 5.1, 5.0, 5.0], "r²SCAN+rVV10": [-15.0, 0.0, 5.1, 5.0, 5.0], "optB88-vdW": [-14.25, 0.0, 5.1, 5.0, 5.0], "RPBE": [-12.78, 0.0, 5.1, 5.0, 5.0]}, {"step": "Mo(Cp)* + O* → MoO(Cp)*", "rev-vdW-DF2": [0.11, 0.65, 5.6, 6.7, 7.6], "r²SCAN+rVV10": [0.08, 0.63, 5.7, 6.9, 7.7], "optB88-vdW": [0.06, 0.66, 5.5, 6.7, 7.5], "RPBE": [0.06, 0.74, 4.6, 5.9, 6.9], "bonds_at_the_saddle": "Mo–O 2.70 Å", "log10_prefactor": 12.4}, {"step": "C2* + O* → CCO*", "times": "4", "rev-vdW-DF2": [2.17, 2.7, -15.2, -10.2, -6.7], "r²SCAN+rVV10": [2.36, 2.87, -17.0, -11.7, -8.0], "optB88-vdW": [2.22, 2.74, -15.7, -10.6, -7.0], "RPBE": [1.98, 2.7, -15.2, -10.2, -6.7], "bonds_at_the_saddle": "C–O 1.58 Å", "log10_prefactor": 13.5}, {"step": "CCO* → CO* + C*", "times": "4", "rev-vdW-DF2": [-0.3, 0.84, 4.9, 6.4, 7.5], "r²SCAN+rVV10": [-0.37, 0.89, 4.4, 6.1, 7.2], "optB88-vdW": [-0.3, 0.79, 5.4, 6.9, 7.9], "RPBE": [-0.23, 0.64, 7.0, 8.2, 9.1], "bonds_at_the_saddle": "C–C 1.78 Å", "log10_prefactor": 13.9}, {"step": "C* + O* → CO*", "times": "4", "rev-vdW-DF2": [1.73, 2.56, -13.8, -9.0, -5.7], "r²SCAN+rVV10": [1.88, 2.79, -16.1, -11.0, -7.4], "optB88-vdW": [1.71, 2.54, -13.5, -8.8, -5.5], "RPBE": [1.4, 2.42, -12.3, -7.8, -4.7], "bonds_at_the_saddle": "C–O 1.88 Å", "log10_prefactor": 13.5}, {"step": "CO* + O* → CO2*", "times": "10", "rev-vdW-DF2": [1.47, 1.74, -5.9, -2.7, -0.4], "r²SCAN+rVV10": [1.56, 1.86, -7.2, -3.8, -1.3], "optB88-vdW": [1.51, 1.76, -6.1, -2.8, -0.5], "RPBE": [1.58, 1.77, -6.2, -2.9, -0.6], "bonds_at_the_saddle": "C–O 1.66 Å", "log10_prefactor": 12.6}, {"step": "CO2* → CO2(g)", "times": "10", "rev-vdW-DF2": [1.55, 1.55, 0.1, 3.0, 5.0], "r²SCAN+rVV10": [1.77, 1.77, -2.2, 1.0, 3.3], "optB88-vdW": [1.54, 1.54, 0.2, 3.1, 5.1], "RPBE": [0.58, 0.58, 10.5, 11.6, 12.3], "log10_prefactor": 16.7}]}]}, "competing_reactions": {"fastest_steps_of_each_reactant_and_ligand": {"Mo(CH2CHCH2)Cp(CO)2*": [{"step": "Mo(CH2CHCH2)Cp(CO)2* → MoCp(CO)2* + CH2CHCH2*", "values": "as above"}, {"step": "Mo(CH2CHCH2)Cp(CO)2* → Mo(CH2CHCH)Cp(CO)2* + H*", "rev-vdW-DF2": [-1.14, 0.46, 9.8, 10.5, 11.0], "r²SCAN+rVV10": [-1.17, 0.46, 9.8, 10.5, 10.9], "optB88-vdW": [-1.14, 0.51, 9.3, 10.1, 10.6], "RPBE": [-1.17, 0.54, 9.0, 9.8, 10.4], "bonds_at_the_saddle": "C–H 1.59 Å", "log10_prefactor": 14.5}, {"step": "Mo(CH2CHCH2)Cp(CO)2* → Mo(CH2CHCH2)Cp(CO)* + CO*", "rev-vdW-DF2": [-0.02, 0.38, 8.9, 9.7, 10.2], "r²SCAN+rVV10": [-0.06, 0.42, 8.5, 9.3, 9.9], "optB88-vdW": [-0.1, 0.35, 9.3, 9.9, 10.4], "RPBE": [-0.27, 0.4, 8.7, 9.5, 10.0], "bonds_at_the_saddle": "Mo–C 2.74 Å", "log10_prefactor": 13.0}, {"step": "Mo(CH2CHCH2)Cp(CO)2* → Mo(CH2CHCH2)Cp(CO)2(g)", "rev-vdW-DF2": [5.17, 5.17, -35.8, -26.0, -19.1], "r²SCAN+rVV10": [5.74, 5.74, -41.9, -31.0, -23.4], "optB88-vdW": [4.85, 4.85, -32.4, -23.2, -16.7], "RPBE": [2.33, 2.33, -5.5, -1.0, 2.2], "log10_prefactor": 19.5}], "CH2CHCH2*": [{"step": "CH2CHCH2* → CH2CHCH* + H*", "values": "as above"}, {"step": "CH2CHCH2* + O* → CH2CHCH* + OH*", "rev-vdW-DF2": [0.74, 1.36, -0.3, 2.0, 3.7], "r²SCAN+rVV10": [0.76, 1.41, -0.9, 1.5, 3.3], "optB88-vdW": [0.75, 1.43, -1.1, 1.4, 3.2], "RPBE": [0.76, 1.41, -0.9, 1.6, 3.3], "bonds_at_the_saddle": "C–H 1.55 Å, H–O 1.22 Å", "log10_prefactor": 14.0}], "(Cp)*": [{"step": "(Cp)* → CHCHCHCHCH*", "values": "as above"}, {"step": "(Cp)* → cyclo[CCHCHCHCH]* + H*", "rev-vdW-DF2": [-0.31, 0.75, 6.2, 7.3, 8.2], "r²SCAN+rVV10": [-0.41, 0.75, 6.2, 7.4, 8.2], "optB88-vdW": [-0.29, 0.8, 5.7, 6.9, 7.8], "RPBE": [-0.27, 0.78, 5.9, 7.1, 8.0], "bonds_at_the_saddle": "C–H 1.51 Å", "log10_prefactor": 14.0}, {"step": "(Cp)* + O* → cyclo[CCHCHCHCH]* + OH*", "rev-vdW-DF2": [0.81, 1.51, -2.2, 0.4, 2.3], "r²SCAN+rVV10": [0.76, 1.51, -2.2, 0.4, 2.3], "optB88-vdW": [0.82, 1.55, -2.6, 0.1, 2.0], "RPBE": [0.83, 1.5, -2.1, 0.5, 2.4], "bonds_at_the_saddle": "C–H 1.58 Å, H–O 1.16 Å", "log10_prefactor": 13.7}], "CO*": [{"step": "CO* → C* + O*", "rev-vdW-DF2": [-1.73, 0.83, 3.9, 5.4, 6.4], "r²SCAN+rVV10": [-1.88, 0.9, 3.1, 4.7, 5.8], "optB88-vdW": [-1.71, 0.82, 4.0, 5.4, 6.4], "RPBE": [-1.4, 1.03, 1.8, 3.6, 4.9], "bonds_at_the_saddle": "C–O 1.88 Å", "log10_prefactor": 12.7}, {"step": "CO* → CO(g)", "rev-vdW-DF2": [1.97, 1.97, -4.7, -1.1, 1.4], "r²SCAN+rVV10": [2.17, 2.17, -6.7, -2.8, -0.1], "optB88-vdW": [1.91, 1.91, -4.0, -0.5, 1.8], "RPBE": [1.45, 1.45, 0.9, 3.5, 5.3], "log10_prefactor": 16.2}]}, "the_precursor_alone": {"about": "One dose and purge of the precursor on the clean face at 400 °C, in rev-vdW-DF2's simulation.", "gases_given_off_less_taken_up_per_nm2": {"H2(g)": 4.1, "Mo(CH2CHCH2)Cp(CO)2(g)": -1.6}, "left_on_each_nm2": {"C2*": 2.4, "MoCp(CO)2*": 1.5, "C*": 0.51, "O*": 0.16}, "one_of_its_routes": "Mo(CH2CHCH2)Cp(CO)2(g) → MoCp(CO)2* + 5/2 H2(g) + 3/2 C2*", "steps": [{"step": "Mo(CH2CHCH2)Cp(CO)2(g) → Mo(CH2CHCH2)Cp(CO)2*", "values": "as above"}, {"step": "Mo(CH2CHCH2)Cp(CO)2* → MoCp(CO)2* + CH2CHCH2*", "values": "as above"}, {"step": "CH2CHCH2* → CH2CHCH* + H*", "values": "as above"}, {"step": "CH2CHCH* → CHCHCH* + H*", "values": "as above"}, {"step": "CHCHCH* → C2H2* + CH*", "values": "as above"}, {"step": "C2H2* → CHC* + H*", "values": "as above"}, {"step": "CHC* → C2* + H*", "values": "as above"}, {"step": "CH* → C* + H*", "values": "as above"}, {"step": "2 C* → C2*", "times": "1/2", "values": "as above"}, {"step": "2 H* → H2*, with no saddle by assumption", "times": "5/2", "values": "as above"}, {"step": "H2* → H2(g)", "times": "5/2", "values": "as above"}]}, "by_thermodynamics": {"about": "Each reactant's most favourable overall reaction by itself or with the film, whatever its rate, among the calculated solids and this network's gases, by rev-vdW-DF2's free energy at 300 °C.", "Mo(CH2CHCH2)Cp(CO)2": {"reaction": "20 Mo(s) + Mo(CH2CHCH2)Cp(CO)2(g) → 10 Mo2C(s) + MoO2(s) + 5 H2(g)", "electronic energy, and free energy at 200, 300 and 400 °C with each gas at 1 bar, in eV": {"rev-vdW-DF2": [-9.21, -12.23, -12.58, -12.96], "r²SCAN+rVV10": [-8.45, -11.48, -11.83, -12.21], "optB88-vdW": [-8.87, -11.89, -12.24, -12.62], "RPBE": [-5.31, -8.34, -8.69, -9.06]}, "agreement": "The functionals agree on the sign at 300 °C, where they differ by up to 3.89 eV, or 34% of its mean size."}, "O3": {"reaction": "3/2 Mo(s) + O3(g) → 3/2 MoO2(s)", "electronic energy, and free energy at 200, 300 and 400 °C with each gas at 1 bar, in eV": {"rev-vdW-DF2": [-10.72, -9.65, -9.43, -9.23], "r²SCAN+rVV10": [-11.53, -10.45, -10.24, -10.03], "optB88-vdW": [-11.21, -10.13, -9.92, -9.71], "RPBE": [-9.26, -8.18, -7.97, -7.76]}, "agreement": "The functionals agree on the sign at 300 °C, where they differ by up to 2.27 eV, or 24% of its mean size."}}, "decomposition_in_the_gas": {"method": "Single points in Gaussian bases in our DFT code, on PBE0-D3(BJ) structures, for the single steps that a search with the learned potential OrbMol-v2 found likeliest. Saddles have transition-state theory's rates, and bonds that break without one a ceiling, from rejoining at every collision. The rates are for 10 Pa of the vapour in 100 Pa of N2, and are forward ones alone, so less is lost where the products rejoin. Surfaces, chains and routes of several steps aren't counted, and can be far faster. Against 5 measured rates of silanes' and aluminium alkyls' eliminations at high pressure, the rates were off by a mean factor of 18.1 in ωB97M-V, 19.8 in PBE0-D3(BJ) and 86.0 in r²SCAN-D4. As free-energy barriers, in ωB97M-V, 8 differences between them of over 0.2 eV (0.68 on average) were 29% off, and 100% had the right sign. So ωB97M-V missed our pass mark (tenfold, with differences under 50% off and 85% right in sign). No transition metal's rate was checked, nor the slowing at low pressure. These rates aren't in the simulation.", "Mo(CH2CHCH2)Cp(CO)2": {"fastest_at_400_°C": "Mo(CH2CHCH2)Cp(CO)2 → Mo(CH2CHCH2)Cp(CO) + CO", "log10 of a ceiling on the calculated channels' forward rate per second at 200, 300 and 400 °C": {"ωB97M-V": [-2.1, 1.5, 4.0], "PBE0-D3(BJ)": [-6.0, -1.7, 1.3], "r²SCAN-D4": [-6.8, -2.4, 0.7], "ωB97M(2)": [-4.1, -0.2, 2.6], "CCSD(T)": [-3.4, 0.4, 3.1]}}, "O3": {"fastest_at_400_°C": "O3 → O2 + O", "log10 of a ceiling on the calculated channels' forward rate per second at 200, 300 and 400 °C": {"ωB97M-V": [0.5, 1.8, 2.7], "PBE0-D3(BJ)": [0.5, 1.8, 2.7], "r²SCAN-D4": [-1.4, 0.2, 1.4], "ωB97M(2)": [0.3, 1.6, 2.5], "CCSD(T)": [-1.6, 0.1, 1.3]}}}}, "simulated_growth": {"about": "Simulated every 25 °C. Growth is the metal's atoms a nm² in the last cycle, and counts from 0.15. It's unlimited, as in chemical vapour deposition, if it's over 30 or if a dose of the precursor by itself still deposits over a quarter as much after 200 to 1,900 s of it, on the shared steps, which lack any traps or routes that this cycle's add. That deposit may then still be changing, by tenfold or more. What one reactant deposits otherwise is named at about that share, and etching is a net loss of the metal. Such rates assume an endless supply of gas. Self-limited growth needn't be saturated, since the cycle may clear the residues that stop a reactant by itself. A window is where growth is self-limited, the metal's share of the deposit is within 9 at.% of the film's, the precursor doesn't go on depositing with its residues, and no foreign solid is named. One is named only if it's favoured at the end of every dose (in unlimited growth, of the precursor's), among the elements and the incomplete set of compounds, nearly all binary, that were calculated. The face also has to hold over one atom a nm² of each of its foreign elements, even if only in whole ligands, so a solid may be favoured within a window too. Of several, the one that gains most for each of its atoms is named, though another may be more stable. All four functionals put every checked deposition from a halide, a carbonyl or RuO4 too far uphill, by about half of its enthalpy's mean size, so a lack of growth, or etching, may be false even where they agree.", "doubt": "With O2 or O3 alone, all 12 checked published processes of Co, Cu, Ni and W gave oxides, which can't grow in these cycles, so the growth of metallic Mo is probably false. As the precursor lands, a ligand already lets go of much of its hold on the metal, so its binding includes that, and its first barriers aren't those of the whole molecule. Whether a search finds such a form is partly chance, and can make similar precursors' binding differ by over 2 eV. The precursor's carbon has no sink in the model's main runs, so any that stays shuts the face, and limits the growth by assumption. A lack of deposition by the precursor alone, or a window's upper end, is therefore no sign that it's stable. In the other limit, if its carbon can also become graphite with no barrier, which may be too easy, the precursor alone first goes on depositing at 525 °C in rev-vdW-DF2. Only bare C atoms and chains become graphite, so any other fragments can jam the face, and delay that by over 100 K. Near or below the simulated amounts of O*, DFT's layers rebuild the face or react, so their saturation is unsure, and a real face may go on reacting. Whether rev-vdW-DF2 has a window rests on which adsorbates are assumed to crowd each other.", "rev-vdW-DF2": {"outcomes": {"50 to 175 °C": "no growth of Mo, with solid MoO2 favoured", "200 to 350 °C": "self-limited growth, with solid MoO2 favoured", "375 to 650 °C": "self-limited growth"}, "°C": [100, 150, 200, 250, 300, 350, 400], "Mo in a cycle": [0, 0, 1.5, 1.5, 1.4, 1.4, 1.4], "Mo from the precursor alone, with no sink for its carbon": [0, 0, 0, 0, 0, 0, 0], "Mo from the precursor alone, if its residues can form solids, and its carbon graphite, with no barrier": [0, 0, 0, 0, 0, 0, 0], "earlier_cycles_that_did_grow_where_the_last_doesn't,_if_ten_or_more": {"125 °C": 24, "150 °C": 17, "175 °C": 14}, "C left in broken ligands by its first dose": [4.9, 4.8, 4.7, 4.7, 4.8, 4.8, 5.2], "at_175_°C_where_the_cycles_give_no_growth": {"left_on_each_nm2": {"O*": 16, "MoO(Cp)*": 2.4, "MoCp(CO)2*": 0.081}, "most_limiting_step": "The face is still slowly filling with C and O, of which the doses remove less than they bring."}}, "r²SCAN+rVV10": {"outcomes": {"50 to 175 °C": "no growth of Mo, with solid MoO2 favoured", "200 to 400 °C": "self-limited growth, with solid MoO2 favoured", "425 to 650 °C": "self-limited growth"}, "°C": [100, 150, 200, 250, 300, 350, 400], "Mo in a cycle": [0, 0, 1.5, 1.5, 1.4, 1.4], "Mo from the precursor alone, with no sink for its carbon": [0, 0, 0, 0, 0, 0, 0], "Mo from the precursor alone, if its residues can form solids, and its carbon graphite, with no barrier": [0, 0, 0, 0, 0, 0, 0], "earlier_cycles_that_did_grow_where_the_last_doesn't,_if_ten_or_more": {"150 °C": 51, "175 °C": 30}, "C left in broken ligands by its first dose": [4.9, 4.8, 4.7, 4.7, 4.7, 4.8, 4.9], "at_175_°C_where_the_cycles_give_no_growth": {"left_on_each_nm2": {"O*": 16, "H*": 2.6, "MoO(Cp)*": 2.4, "MoCp(CO)2*": 0.088}}}, "optB88-vdW": {"outcomes": {"50 to 200 °C": "no growth of Mo, with solid MoO2 favoured", "225 to 375 °C": "self-limited growth, with solid MoO2 favoured", "400 to 650 °C": "self-limited growth"}, "°C": [100, 150, 200, 250, 300, 350, 400], "Mo in a cycle": [0, 0, 0, 1.3, 1.3, 1.3, 1.3], "Mo from the precursor alone, with no sink for its carbon": [0, 0, 0, 0, 0, 0, 0], "Mo from the precursor alone, if its residues can form solids, and its carbon graphite, with no barrier": [0, 0, 0, 0, 0, 0, 0], "C left in broken ligands by its first dose": [4.9, 4.7, 4.7, 4.7, 4.8, 4.9, 5.4], "at_200_°C_where_the_cycles_give_no_growth": {"left_on_each_nm2": {"O*": 16, "MoO(Cp)*": 2.4, "MoCp(CO)2*": 0.098}, "most_limiting_step": "The face is still slowly filling with C and O, of which the doses remove less than they bring."}}, "RPBE": {"outcomes": {"50 to 225 °C": "no growth of Mo, with solid Mo4O11 favoured", "250 to 300 °C": "self-limited growth, with solid Mo4O11 favoured", "325 to 650 °C": "self-limited growth"}, "°C": [100, 150, 200, 250, 300, 350, 400], "Mo in a cycle": [0, 0, 0, 0.26, 1.1, 1.1, 1.3], "Mo from the precursor alone, with no sink for its carbon": [0, 0, 0, 0, 0, 0, 0], "Mo from the precursor alone, if its residues can form solids, and its carbon graphite, with no barrier": [0, 0, 0, 0, 0, 2.4, 21], "C left in broken ligands by its first dose": [4.5, 4.5, 4.5, 4.5, 4.6, 5.3, 8.5], "at_225_°C_where_the_cycles_give_no_growth": {"left_on_each_nm2": {"O*": 14, "MoO(Cp)*": 2.4}, "most_limiting_step": "The face is still slowly filling with C and O, of which the doses remove less than they bring."}}, "rev-vdW-DF2, if every adsorbate crowds every other": {"50 to 75 °C": "no growth of Mo, with solid MoO2 favoured", "100 to 300 °C": "no growth of Mo, with solid C favoured", "325 to 650 °C": "no growth of Mo, with solid MoO2 favoured"}}, "one_simulated_cycle": {"about": "Cycle 10 of rev-vdW-DF2's simulation at 400 °C, on each nm². Only the largest amounts are given.", "doses": [{"dose": "Mo(CH2CHCH2)Cp(CO)2", "gases_given_off_less_taken_up": {"H2(g)": 5.3, "Mo(CH2CHCH2)Cp(CO)2(g)": -1.4, "CO(g)": 0.71, "CO2(g)": 0.69, "CpH(g)": 0.021}, "left_after_its_purge": {"O*": 14, "C2*": 2.8, "MoCp(CO)2*": 1.2, "C*": 0.56, "CCHCHCC*": 0.15}}, {"dose": "O3", "gases_given_off_less_taken_up": {"O2(g)": 22000000, "O3(g)": -15000000, "CO2(g)": 12, "H2(g)": 1.5, "CO(g)": 0.031}, "left_after_its_purge": {"O*": 15, "MoO(Cp)*": 0.71}}]}, "simulated_window_up_to_400_°C": {"rev-vdW-DF2": "375 to 400 °C", "r²SCAN+rVV10": "none", "optB88-vdW": "400 °C", "RPBE": "325 to 400 °C", "agreement": "The functionals disagree on whether there is one.", "rev-vdW-DF2, if every adsorbate crowds every other": "none", "what the precursor's own deposition leaves of each window if its carbon can also become graphite with no barrier": {"rev-vdW-DF2": "375 to 400 °C", "optB88-vdW": "400 °C", "RPBE": "none"}, "caveat": "Within rev-vdW-DF2's window, a long dose of the precursor by itself favours solid C. It might go on decomposing on that solid, which the model can't show, so a real window may end far lower.", "solids_within_a_cycle": "At 400 °C rev-vdW-DF2 favours solid C after Mo(CH2CHCH2)Cp(CO)2, by 0.78 eV an atom; and MoO2 after O3, by 1.65 eV an atom. The model keeps such atoms on top, for another dose to remove, so a real film may be less pure, or that solid.", "self-limited growth, without the window's other conditions": {"rev-vdW-DF2": "200 to 400 °C", "r²SCAN+rVV10": "200 to 400 °C", "optB88-vdW": "225 to 400 °C", "RPBE": "250 to 400 °C"}}}